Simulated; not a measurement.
{"material": "amorphous SiO₂/largely crystalline HfO₂ with an oxide layer of 75% Be and 25% Ta", "family": "dipole layers between amorphous silica and largely crystalline hafnia", "design": {"dopant": "Be", "codopant": "Ta", "share": 25}, "added_cations_1e14_per_cm2": {"Be": 5.44, "Ta": 1.81}, "method": "Learned potentials made this structure. NEP89 quenched the two films, and PET-MAD relaxed them, and then, with every mass set to 25 u, melted the middle of the stack at 5000 K, held it at 3200 K for 4.5 ps, cooled it to 1400 K in 9 ps and then to 100 K, and relaxed it. r²SCAN at 500 eV (PAW, Γ point, dipole correction) then relaxed it for up to 12 steps, towards 0.12 eV/Å. Atoms tagged 0 stayed where the potentials put them, and those tagged 2 moved as one body. The undoped stacks' and crystalline oxides' values were calculated beforehand in the DFT code, with the same PAW files. A threshold shift is the vacuum step of a blank, which is the same stack with a layer of HfO₂, less this stack's.", "check_against_measurements": "This method missed its check: for six elements, differences between mean shifts were 0.32 V off, where 0.25 was allowed and predicting no change gives 0.44. That supports a large change's direction, and not its size. The other quantities are unchecked. No measured shift was compared for Be.", "limits": "There is no silicon channel, gate metal or fixed charge, and the layer was put at the interface by hand. The potentials have no explicit long-range electrostatics. PET-MAD's energies favour large dipoles more than r²SCAN's do, so it probably exaggerates differences between layers. The slab's free faces can set its gap. The melt's height is fixed by an assumed volume for each oxide, which the added thickness mostly repeats.", "note": "This is one small glass. Its step scatters from glass to glass by 0.6 to 1.2 V, depending on the layer, so only the mean of many is a prediction. A state's shares are as the DFT code divides it among the atoms, and another division would give other shares.", "zero_of_the_shifts": "The blank only adds HfO₂ to HfO₂, which should shift nothing, yet its vacuum step lies 0.26 ± 0.05 V from that of the stack with no layer, for an unknown cause. So the zero of these shifts is unsure by about that much, and those from the blank were mostly more negative than the measured ones.", "threshold_shift_of_all_cells_V": {"mean": 0.172, "standard_error": 0.075, "cells": 128, "mean_from_the_stack_with_no_layer": 0.437}, "r2SCAN": {"vacuum_step_hafnia_less_silica_eV": -2.428, "slab_gap_eV": 3.743, "highest_filled_state_shares": {"Si": 0.02, "O": 0.95, "Hf": 0.01, "Be": 0.01, "Ta": 0.0}, "lowest_empty_state_shares": {"Si": 0.0, "O": 0.39, "Hf": 0.6, "Be": 0.0, "Ta": 0.0}, "threshold_shift_V": 0.644, "largest_force_left_eV_per_angstrom": 0.114, "dopants": {"Be": {"effective_coordination_number": 3.46, "oxygen_bond_angstrom": 1.596, "share_of_its_oxygens_on_Si": 0.22, "share_of_its_oxygens_on_Hf": 0.72}, "Ta": {"effective_coordination_number": 4.41, "oxygen_bond_angstrom": 1.905, "share_of_its_oxygens_on_Si": 0.5, "share_of_its_oxygens_on_Hf": 0.4}}, "Si_O_Si_bridges": 41, "oxygens_on_one_Si": 14, "O_O_bonds": 0}, "structure_from_the_learned_potentials": {"cell_angstrom": [10.5, 10.5, 28.0], "elements": "Si Si Si O O Si O Si O O O O O Si O Si O Si O O O Si O O Si O O O O O Si Si Si O Si Si O Si O O O O Si O Si O O O O O Si Si O O O Si Si O O O Si O O Si O O O O O O O O O O Hf O Hf Hf Hf O O Hf O O O O O O Hf Hf O Hf Hf O O Hf Hf O O Hf Hf Hf O O O Hf O Hf O Hf Hf O O O O O Hf O O Hf O O O O O O O O O O Hf O O O O O Hf O O Hf O O O Hf Be O Be O O O Be O Be Ta O O Be O Be Ta O O O", "tags": "0111111110000101010111011111001000110011111001111100000000010000100101112111222211211221122121221212212121112212111211221111212112112221212222211111111111111111111", "positions_angstrom": [[6.223, 4.49, 6.583], [5.787, 4.198, 9.639], [9.3, 1.929, 10.862], [8.883, 4.964, 13.215], [6.941, 8.145, 13.227], [1.785, 5.979, 10.283], [0.947, 5.108, 9.206], [1.251, 0.433, 14.703], [5.31, 7.575, 11.146], [4.187, 0.811, 5.932], [7.568, 8.087, 6.034], [6.368, 3.982, 8.11], [7.666, 4.291, 5.835], [1.7, 8.406, 10.177], [9.73, 7.758, 7.515], [5.455, 10.367, 11.682], [4.166, 2.169, 8.126], [9.65, 2.272, 15.67], [9.373, 4.705, 7.769], [9.567, 3.847, 15.822], [4.465, 9.4, 12.558], [4.259, 8.687, 13.993], [4.89, 8.663, 6.387], [0.217, 9.742, 14.906], [6.566, 7.077, 12.117], [5.326, 5.726, 9.453], [7.49, 6.784, 10.761], [6.694, 9.802, 10.76], [3.679, 10.112, 8.226], [10.27, 10.38, 7.242], [7.378, 10.479, 9.441], [9.988, 9.17, 8.256], [6.169, 7.696, 6.843], [6.127, 0.39, 8.408], [6.133, 7.054, 9.824], [3.245, 3.379, 11.331], [9.416, 6.224, 5.485], [9.2, 7.764, 5.98], [9.834, 3.269, 10.122], [2.495, 4.848, 11.214], [4.621, 7.094, 14.378], [10.499, 0.883, 11.206], [1.584, 0.71, 11.601], [8.571, 9.499, 8.933], [10.389, 3.931, 8.782], [0.872, 7.196, 11.008], [8.168, 1.322, 9.883], [6.93, 3.951, 10.775], [2.059, 9.742, 11.033], [2.744, 7.208, 9.643], [9.216, 4.729, 6.139], [3.746, 9.859, 6.605], [6.428, 7.874, 8.466], [5.076, 3.48, 5.977], [2.205, 9.547, 6.065], [0.645, 10.102, 5.909], [0.906, 2.618, 6.24], [0.977, 9.071, 8.876], [0.717, 1.18, 5.437], [4.487, 3.441, 10.278], [3.995, 2.358, 6.506], [5.842, 6.102, 6.544], [2.51, 2.918, 6.114], [4.596, 0.791, 8.888], [4.576, 0.664, 10.52], [0.59, 2.769, 7.86], [10.373, 3.712, 5.563], [2.276, 2.078, 11.004], [10.183, 8.895, 5.214], [6.666, 3.113, 14.145], [6.21, 5.623, 12.836], [3.721, 3.154, 12.855], [9.699, 4.924, 20.964], [6.279, 0.647, 17.144], [6.184, 7.547, 18.669], [3.144, 6.427, 16.888], [0.95, 0.789, 21.257], [6.199, 8.697, 22.354], [2.695, 3.45, 22.356], [6.199, 10.171, 20.964], [4.472, 3.566, 19.011], [9.668, 2.727, 18.793], [6.198, 2.198, 20.771], [1.108, 0.976, 19.08], [3.002, 3.462, 16.883], [4.447, 2.154, 22.729], [0.949, 2.159, 22.729], [4.23, 1.074, 18.69], [6.194, 2.237, 18.504], [9.699, 3.452, 22.356], [2.7, 10.174, 20.97], [9.58, 7.526, 18.553], [6.196, 3.449, 22.356], [9.843, 1.55, 17.164], [0.949, 7.407, 22.73], [9.702, 8.702, 22.358], [9.051, 5.706, 15.171], [2.699, 2.201, 20.771], [7.1, 5.468, 15.204], [4.448, 0.787, 21.256], [4.446, 6.035, 21.249], [8.294, 10.421, 17.144], [6.202, 7.447, 20.767], [2.311, 9.405, 17.916], [7.945, 2.154, 22.727], [3.453, 3.232, 14.809], [8.603, 2.406, 12.242], [2.578, 2.586, 18.687], [7.95, 7.404, 22.723], [0.948, 6.04, 21.253], [4.056, 10.425, 16.928], [0.945, 4.601, 22.782], [4.363, 6.312, 19.145], [0.905, 3.647, 18.857], [4.802, 4.684, 15.231], [4.447, 4.595, 22.777], [4.589, 4.834, 17.474], [0.964, 6.832, 18.973], [9.705, 2.203, 20.772], [2.7, 8.699, 22.356], [2.656, 8.396, 14.222], [6.067, 3.423, 16.921], [4.688, 8.688, 17.969], [7.993, 1.126, 19.036], [7.947, 4.596, 22.778], [7.971, 6.385, 19.284], [9.701, 10.174, 20.969], [6.33, 5.916, 17.571], [8.014, 3.792, 18.579], [6.198, 4.921, 20.964], [2.797, 7.599, 18.598], [10.112, 9.405, 17.876], [4.45, 7.402, 22.722], [2.698, 7.451, 20.769], [9.709, 7.453, 20.77], [4.871, 9.664, 15.149], [7.948, 6.036, 21.251], [9.043, 7.68, 14.688], [2.696, 4.923, 20.967], [7.948, 0.785, 21.256], [4.451, 9.844, 22.781], [7.947, 9.846, 22.782], [0.951, 9.849, 22.786], [6.364, 0.922, 14.773], [6.362, 4.033, 15.458], [7.728, 8.722, 18.174], [7.81, 8.536, 14.412], [8.257, 1.5, 15.399], [1.879, 0.605, 13.2], [2.28, 4.965, 14.38], [10.42, 8.28, 14.963], [6.128, 0.774, 12.832], [5.697, 5.874, 14.38], [2.545, 6.622, 15.074], [4.616, 1.7, 15.402], [0.752, 7.003, 15.416], [0.964, 10.172, 18.184], [7.525, 9.679, 15.393], [7.848, 5.328, 18.048], [7.5, 3.921, 12.629], [9.089, 6.13, 17.204], [0.442, 1.877, 14.795], [2.376, 0.531, 15.882]]}, "structure_after_r2SCAN": {"cell_angstrom": [10.5, 10.5, 28.0], "elements": "Si Si Si O O Si O Si O O O O O Si O Si O Si O O O Si O O Si O O O O O Si Si Si O Si Si O Si O O O O Si O Si O O O O O Si Si O O O Si Si O O O Si O O Si O O O O O O O O O O Hf O Hf Hf Hf O O Hf O O O O O O Hf Hf O Hf Hf O O Hf Hf O O Hf Hf Hf O O O Hf O Hf O Hf Hf O O O O O Hf O O Hf O O O O O O O O O O Hf O O O O O Hf O O Hf O O O Hf Be O Be O O O Be O Be Ta O O Be O Be Ta O O O", "tags": "0111111110000101010111011111001000110011111001111100000000010000100101112111222211211221122121221212212121112212111211221111212112112221212222211111111111111111111", "positions_angstrom": [[6.223, 4.49, 6.583], [5.766, 4.26, 9.606], [9.258, 2.022, 10.886], [8.911, 5.285, 13.07], [6.878, 8.415, 13.168], [1.765, 6.026, 10.246], [0.941, 5.132, 9.179], [1.232, 0.868, 14.594], [5.248, 7.736, 11.081], [4.187, 0.811, 5.932], [7.568, 8.087, 6.034], [6.368, 3.982, 8.11], [7.666, 4.291, 5.835], [1.694, 8.442, 10.184], [9.73, 7.758, 7.515], [5.494, 10.567, 11.652], [4.166, 2.169, 8.126], [9.693, 2.751, 15.493], [9.373, 4.705, 7.769], [9.666, 4.325, 15.696], [4.487, 9.633, 12.508], [4.255, 9.03, 13.968], [4.89, 8.663, 6.387], [0.24, 10.169, 14.955], [6.52, 7.328, 12.071], [5.281, 5.779, 9.451], [7.448, 6.943, 10.754], [6.723, 9.925, 10.784], [3.679, 10.112, 8.226], [10.27, 10.38, 7.242], [7.401, 10.523, 9.426], [9.988, 9.17, 8.256], [6.169, 7.696, 6.843], [6.127, 0.39, 8.408], [6.078, 7.111, 9.817], [3.22, 3.439, 11.262], [9.416, 6.224, 5.485], [9.2, 7.764, 5.98], [9.827, 3.334, 10.138], [2.5, 4.909, 11.162], [4.607, 7.444, 14.332], [10.451, 0.969, 11.232], [1.556, 0.806, 11.526], [8.571, 9.499, 8.933], [10.389, 3.931, 8.782], [0.862, 7.233, 11.008], [8.169, 1.38, 9.879], [6.945, 4.116, 10.716], [2.018, 9.808, 11.021], [2.735, 7.256, 9.635], [9.216, 4.729, 6.139], [3.746, 9.859, 6.605], [6.428, 7.874, 8.466], [5.076, 3.48, 5.977], [2.205, 9.547, 6.065], [0.645, 10.102, 5.909], [0.906, 2.618, 6.24], [0.977, 9.071, 8.876], [0.717, 1.18, 5.437], [4.502, 3.483, 10.263], [3.995, 2.358, 6.506], [5.842, 6.102, 6.544], [2.51, 2.918, 6.114], [4.596, 0.791, 8.888], [4.567, 0.776, 10.5], [0.59, 2.769, 7.86], [10.373, 3.712, 5.563], [2.252, 2.152, 10.888], [10.183, 8.895, 5.214], [6.647, 3.457, 14.053], [6.166, 5.874, 12.778], [3.654, 3.246, 12.805], [9.717, 5.58, 20.772], [6.329, 1.121, 17.017], [6.2, 8.115, 18.47], [3.11, 6.892, 16.756], [0.968, 1.445, 21.065], [6.217, 9.353, 22.162], [2.713, 4.107, 22.164], [6.217, 10.827, 20.773], [4.477, 4.144, 18.857], [9.688, 3.313, 18.568], [6.216, 2.855, 20.58], [1.138, 1.555, 18.898], [3.008, 3.991, 16.74], [4.465, 2.81, 22.537], [0.967, 2.815, 22.538], [4.276, 1.636, 18.566], [6.199, 2.742, 18.345], [9.717, 4.109, 22.165], [2.718, 10.83, 20.779], [9.598, 8.075, 18.36], [6.214, 4.105, 22.164], [9.938, 2.053, 16.984], [0.967, 8.063, 22.538], [9.72, 9.358, 22.166], [9.068, 6.157, 14.978], [2.717, 2.857, 20.579], [7.134, 5.846, 15.073], [4.466, 1.443, 21.064], [4.464, 6.692, 21.058], [8.356, 10.945, 16.969], [6.22, 8.103, 20.575], [2.318, 9.977, 17.711], [7.963, 2.81, 22.536], [3.427, 3.577, 14.723], [8.573, 2.605, 12.24], [2.575, 3.158, 18.516], [7.968, 8.06, 22.531], [0.966, 6.696, 21.062], [4.072, 10.976, 16.779], [0.963, 5.257, 22.591], [4.388, 6.901, 18.966], [0.922, 4.23, 18.686], [4.815, 5.045, 15.086], [4.465, 5.251, 22.586], [4.624, 5.363, 17.313], [0.983, 7.404, 18.811], [9.723, 2.859, 20.581], [2.718, 9.356, 22.164], [2.646, 8.781, 14.179], [6.096, 3.923, 16.801], [4.682, 9.241, 17.821], [8.041, 1.724, 18.858], [7.965, 5.253, 22.587], [7.983, 6.966, 19.088], [9.719, 10.83, 20.778], [6.338, 6.484, 17.377], [8.069, 4.399, 18.383], [6.216, 5.577, 20.772], [2.817, 8.167, 18.401], [10.14, 9.963, 17.768], [4.468, 8.058, 22.531], [2.716, 8.107, 20.578], [9.727, 8.109, 20.578], [4.851, 10.062, 15.079], [7.966, 6.692, 21.06], [9.068, 8.126, 14.458], [2.714, 5.579, 20.776], [7.966, 1.442, 21.065], [4.469, 10.5, 22.589], [7.965, 10.502, 22.59], [0.969, 10.505, 22.594], [6.396, 1.344, 14.661], [6.368, 4.438, 15.321], [7.76, 9.264, 17.981], [7.805, 8.952, 14.253], [8.284, 1.979, 15.292], [1.883, 0.8, 13.112], [2.307, 5.311, 14.229], [10.437, 8.7, 14.808], [6.131, 1.061, 12.746], [5.678, 6.219, 14.285], [2.521, 6.976, 14.936], [4.667, 2.112, 15.375], [0.723, 7.375, 15.228], [0.981, 10.756, 17.992], [7.574, 10.134, 15.218], [7.87, 5.912, 17.844], [7.533, 4.204, 12.533], [9.095, 6.683, 16.998], [0.395, 2.299, 14.522], [2.37, 1.196, 15.728]]}, "run_times": ["melt and quench of 2 cells with the learned potential PET-MAD, 64 runs (163 atoms): 3,108 to 7,064 s each on 4 vCPUs (AMD EPYC).", "r²SCAN relaxation, 128 runs (163 atoms): 104 to 1,560 s each on 16 vCPUs (AMD EPYC, Intel Xeon).", "HSE06 single point, 4 runs (163 atoms): 369 to 661 s each on 16 vCPUs (AMD EPYC, Intel Xeon)."]}